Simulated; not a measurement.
{"formula": "Ca2MoNi3P4", "space_group": "P-4m2", "property": "optical response and colour of a metal", "method": {"name": "r²SCAN", "program": "dft", "known_error": "In our tests on 21 metals, its reflectance near 633 nm missed the measured one by 4 percentage points in the median, but by 19 to 28 in copper, TiN and AuAl₂, and in an earlier test by 38 in VN."}, "notes": ["The spectrum is that of independent particles, without local fields or spin–orbit coupling. The free electrons' damping isn't calculated, but taken as 0.1 eV. The transitions between bands are smeared by 0.1 eV, and their lifetimes, which would smooth peaks and dips, are left out.", "A reflectance is a flat surface's at normal incidence, and the colour is that of its mirror reflection in daylight. They and ε are means over polarisations. The film is free-standing and has that mean ε, and the sunlight is AM1.5G. The sphere is far smaller than the wavelength, and a value for a range is a mean over photon energy.", "The lowest plasmon is taken as the first energy at which ε₁ rises through zero with an ε₂ under 2, or under 5 if that zero is sharp. The strongest peak of energy loss can lie far higher. Over 8 eV ε₁ often grazes zero, so the plasmon can be many eV wide, and another zero could have counted. Its energy hasn't been tested against measurement."], "structure": {"cell": {"a": 3.99, "c": 9.451}, "sites": [["Ca", "2g", 0, 0.5, 0.2691], ["Mo", "1a", 0, 0, 0], ["Ni", "1b", 0.5, 0.5, 0], ["Ni", "2g", 0, 0.5, 0.6131], ["P", "1c", 0.5, 0.5, 0.5], ["P", "1d", 0, 0, 0.5], ["P", "2g", 0, 0.5, 0.8605]], "relaxed_in": "r²SCAN", "starting_structure": "a calculated one from the Alexandria database"}, "values": {"unscreened_plasma_energy_of_free_electrons_eV": 3.03, "least_unscreened_plasma_energy_over_polarisations_eV": 1.53, "polarisation_of_plasmon_and_onset": "across c", "lowest_plasmon_eV": 18.51, "interband_onset_eV": null, "reflectance_percent": {"450 nm": 45, "550 nm": 48, "633 nm": 54, "650 nm": 54}, "permittivity_at_633_nm": {"ε1": 1.0, "ε2": 20}, "interband_ε2": {"0.5 eV": 34, "0.75 eV": 23, "1 eV": 26, "1.25 eV": 17, "1.5 eV": 17, "2 eV": 19, "3 eV": 11, "5 eV": 9.3}, "colour_CIELAB": {"L*": 75, "a*": 4, "b*": 5, "C*": 6}, "sunlight_absorbed_by_an_opaque_piece_percent": 48, "daylight_through_a_10_nm_film_percent": 29, "width_of_hyperbolic_range_eV": 0.0, "absorption_of_a_small_sphere_in_water_um2_per_um3": {"400 to 700 nm": 17, "700 to 1350 nm": 5.5}, "mean_interband_ε2_from_800_to_2500_nm": 22}, "ground_state": {"method": "r²SCAN", "program": "dft", "energy_above_hull_meV_per_atom": 69, "magnetic_order": "none"}, "notes_on_the_results": {"notes": ["The free electrons' plasma energy is 3.03 eV (3.5 across c and 1.5 along c). The plasmon is given for light polarised across c, where the crystal conducts best. That polarisation's ε₁ first rises through zero at 1.36 eV, but with an ε₂ of 19 that is too damped to count as a plasmon. The lowest zero that is sharp, or has little loss, is the plasmon at 18.51 eV. By axis, the lowest plasmons are: none under 8 eV (a zero at 1.36 eV is too damped) across c and 6.70 eV (a zero at 0.19 eV is too damped) along c.", "Up to 8 eV, the mean ε₂ of the transitions between bands has local peaks of 22 at 1.8 eV and 10 at 5.2 eV. For light polarised across c, the ε₂ of the transitions between bands is already over 1 at 0.3 eV, the lowest energy that is looked at, so no onset is given. A clear window, in which it stays under 1 just above the plasmon, is looked for only where the plasmon lies under 5 eV.", "At 633 nm, by axis, ε is −2.3 + 17i across c and 7.8 + 26i along c.", "Between 0.5 and 5 eV, a small sphere of it in water absorbs with its most prominent peak at 3.36 eV, where its cross-section for each volume is 37 μm² per μm³ and ε is −0.11 + 7.3i for the polarisation that absorbs most. The sphere's plasmon needs ε₁ near −3.5 and a small ε₂.", "From 0.3 eV, the lowest energy that is looked at, to 1.35 eV, ε₁ is negative for one polarisation and positive for another, and that is the widest of several such stretches. But to count as hyperbolic it has to be larger in size than ε₂ in both, and no such range is 0.05 eV wide. Within that stretch it comes nearest at 0.68 eV, where ε is −20 + 28i across c and 14 + 21i along c."]}, "run_times": {"this_property": ["r²SCAN single point with independent-particle optics (10 atoms, 384 k-points, 192-point k-mesh for the optics, 132 bands, k·p interpolation between the k-points): 98 s on 4 vCPUs (AMD EPYC)."]}}